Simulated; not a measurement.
{"formula": "BaPtCl6", "space_group": "R-3m", "property": "electric field gradients and quadrupole couplings", "method": {"name": "r²SCAN+rVV10", "program": "dft", "known_error": "In our tests on 74 crystals, 83 quadrupole couplings of various elements lay typically 10% from the measured ones, and within 25% four times in five, though small ones can be far off."}, "notes": ["The gradients are for atoms at rest. Vzz is the tensor's principal value of largest size. A coupling is the size of eQVzz/h, for the isotope's tabulated quadrupole moment Q (Stone, IAEA, INDC(NDS)-0833, 2021).", "Spin–orbit coupling is left out, which can move the gradients at and beside Pt. In our tests it moved some heavy elements' by next to nothing, and Bi's in Bi₂Se₃ by over half.", "The remaining notes are on the crystal's structure and ground state.", "In our tests on compounds of Rh, Ir, Pd, Pt or Au with oxygen or a halogen, the gap in r²SCAN+rVV10 was typically 30 to 50% narrower than HSE06's, which may itself be too wide."], "caution": "The crystal's structure or ground state is in some doubt; see the notes after the results.", "structure": {"cell": {"a": 9.331, "c": 8.047}, "sites": [["Ba", "3a", 0, 0, 0], ["Pt", "3b", 0, 0, 0.5], ["Cl", "18h", 0.1157, 0.8843, 0.672]], "relaxed_in": "r²SCAN+rVV10", "starting_structure": "a calculated one, made by putting other elements into a structure from the Materials Project or the Crystallography Open Database and relaxing it with the learned potential PET-OMat"}, "values": {"sites": {"Ba": {"Vzz_1e21_V_per_m2": -8.66, "asymmetry": 0.0, "isotope": "137Ba", "quadrupole_coupling_size_MHz": 49.4, "highest_NQR_line_MHz": 24.7}, "Pt": {"Vzz_1e21_V_per_m2": null}, "Cl": {"Vzz_1e21_V_per_m2": 27.3, "asymmetry": 0.3, "Vzz_axis": "towards a neighbouring Pt", "isotope": "35Cl", "quadrupole_coupling_size_MHz": 54.0, "highest_NQR_line_MHz": 27.4}}}, "ground_state": {"method": "r²SCAN+rVV10", "program": "dft", "energy_above_hull_meV_per_atom": 38, "magnetic_order": "none"}, "notes_on_the_results": {"notes": ["In 10²¹ V/m², Vzz comes out as +0.9 (asymmetry 0.00) at Pt. That isn't given as a value, since it's what is left of large parts that cancel, on which our codes have disagreed.", "By Löwdin's projections, Cl's p orbital along the axis of Vzz holds 1.50 electrons, and the two across it 1.93 each on average. These counts move charge from anions to cations, so they compare only between sites with like neighbours, and to about 0.03 electron. In our tests such counts followed large changes of a gradient, but not always those of about 10%.", "The remaining notes are on the crystal's structure and ground state.", "The crystal's strongest bonds, judged by their lengths, formed chains before its relaxation, and now form a three-dimensional network.", "The crystal lies 38 meV per atom above another structure of this formula, one built by analogy with a form of SrPtCl₆, in space group C2/c."]}, "run_times": {"this_property": ["r²SCAN+rVV10 single point with electric field gradients (8 atoms, 176 k-points): 12 s on 4 vCPUs (Intel Xeon).", "r²SCAN+rVV10 single point (8 atoms, 176 k-points): 16 s on 4 vCPUs (Intel Xeon).", "Together these used 1.9 vCPU-minutes."]}}